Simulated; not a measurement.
{"formula": "SrMoO4", "space_group": "I4_1/a", "property": "the electronic and static permittivities, Born charges and optical vibrations at Γ", "method": {"name": "the dielectric response, starting from the crystal as relaxed in B3LYP", "program": "our DFT code", "run_in": "B3LYP", "as_run": ["Our DFT code calculated the response to a field and the vibrations at Γ by perturbation theory in B3LYP, for the relaxed crystal. The force constants come from a coarser k-mesh than usual, and are corrected by the change that r²SCAN shows between the two."], "by_quantity": ["birefringence: B3LYP, of the electrons alone, at long wavelengths; in size", "refractive index: B3LYP, of the electrons alone, at long wavelengths"], "in_general": "Perturbation theory gives the electronic permittivity and, except in most magnets, the Born charges. Where it can't take the ground state's functional, another stands in. Harmonic vibrations give the ions' part. Against measurements, r²SCAN's electronic permittivity was typically 5% off (HSE06's 2%), at worst 31% high or 66% low, and the top frequency 3%. Across 120 crystals, r²SCAN's static permittivity was typically 4% off below 20, and 21% above. Our DFT code gives the electrons' response and force constants. A repeat uses VASP. Our own scripts take slopes where runs give only forces or Berry phases, impose symmetry and sum rules, find the modes, and apply Gonze and Lee's formulas."}, "notes": ["Our DFT code calculated the response to a field and the vibrations at Γ by perturbation theory in B3LYP, for the relaxed crystal. The force constants come from a coarser k-mesh than usual, and are corrected by the change that r²SCAN shows between the two."], "values": {"electronic_permittivity": 3.23, "static_permittivity": 9.5, "refractive_index": 1.799, "birefringence": 0.003, "lowest_optical_vibration_at_Γ_in_cm⁻¹": 102, "highest_vibration_at_Γ_without_the_longitudinal_shift_in_cm⁻¹": 910, "highest_vibration_at_Γ_with_the_longitudinal_shift_in_cm⁻¹": 920}, "structure": {"origin_choice": 2, "cell": {"a": 5.472, "c": 12.189}, "sites": [["Sr", "4a", 0, 0.25, 0.125], ["Mo", "4b", 0, 0.25, 0.625], ["O", "16f", 0.132, 0.0137, 0.7049]], "relaxed_in": "B3LYP", "starting_structure": "a measured one from the Crystallography Open Database"}, "notes_on_the_results": {"notes": ["Electronic permittivity ε∞, with the ions held: 3.24 in the plane of a and b and 3.23 along c, with a mean of 3.23. Well below the gap and above the vibrations, the mean gives a refractive index of 1.799, and the birefringence is 0.003, with the lower index for a field along c.", "Born charges in e, as means over directions: Sr +2.86, Mo +4.24, O −1.77 (principal values −3.25, −1.11 and −0.96).", "Static permittivity, with the ions free and the cell held: 10.1 in the plane of a and b and 8.38 along c, with a mean of 9.54. Of the 6.31 that the ions add to the mean, 3.10 comes from the vibration at 131 cm⁻¹ (kinetic energy 47% O and 44% Sr), 1.06 from that at 136 cm⁻¹ (64% Sr, 26% Mo and 11% O) and 0.61 from that at 150 cm⁻¹ (67% O, 21% Sr and 13% Mo). The polar vibrations' mean frequency, weighted by what each adds and taken over inverse squares, is 152 cm⁻¹.", "Optical vibrations at Γ, without the longitudinal shift, run from 102 to 910 cm⁻¹, and number 33. The lowest one's kinetic energy is 60% Mo, 22% O and 17% Sr, and the highest one's 100% O. With the field that a long polar wave brings, the highest frequency in any direction is 920 cm⁻¹, and that vibration's kinetic energy is 79% O and 21% Mo."]}, "run_times": {"this_calculation": ["Our DFT code, B3LYP DFPT Γ-point phonons with their ground state (12 atoms, 32 k-points): 5.2 min on 16 vCPUs (AMD EPYC).", "Our DFT code, r²SCAN DFPT Γ-point phonons with their ground state, 2 runs (12 atoms): 62 s (75 k-points) and 67 s (32 k-points) on 16 vCPUs.", "Our DFT code, B3LYP single point (12 atoms, 16 k-points): 30 s on 16 vCPUs (AMD EPYC).", "Our DFT code, B3LYP DFPT permittivity and Born charges with their ground state (12 atoms, 16 k-points): 62 s on 16 vCPUs (Intel Xeon).", "Together these used 2.4 vCPU-hours."]}}